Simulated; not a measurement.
{"material": "Si₀.₁₅₆₂₅Ge₀.₈₄₃₇₅/Si₀.₅₉₃₇₅Ge₀.₄₀₆₂₅ on Ge(001)", "family": "junctions of silicon, germanium and tin", "design": {"substrate": "Ge", "face": "001", "first": "Si0.15625Ge0.84375", "second": "Si0.59375Ge0.40625"}, "junction": "Si₀.₁₅₆₂₅Ge₀.₈₄₃₇₅/Si₀.₅₉₃₇₅Ge₀.₄₀₆₂₅ on Ge(001)", "substrate": "Ge", "face": "001", "method": "VASP. Each layer is strained to the substrate's lattice and relaxed in r²SCAN+rVV10. Its band edges are HSE06's, plus the shift that spin–orbit coupling gives the valence edge in r²SCAN. A superlattice of the two, relaxed in r²SCAN, lines them up. An alloy's conduction edge is the centre of its lowest unfolded valley. Its valence edge comes from the centre of its cell's three top levels, split again by the standard three-band formula, with its parents' calculated splitting under this strain and the cell's own strength of spin–orbit coupling.", "check_against_measurements": {"summary": "Against 19 measured junctions on (001), the barrier for holes missed by 0.10 eV on average, which passed narrowly. Most were measured by only one laboratory each, 17 have pure silicon as one side, and only three differ in tin, by up to 10%. The four barriers for electrons all join silicon to alloys with at most 35% germanium, so those in germanium-rich or tin alloys are unchecked, as are junctions of germanium with its tin alloys, the (110) face and the gaps.", "properties": {"barrier for holes": {"bar": "met", "least_change_taken_as_resolved": "0.2 eV"}, "barrier for electrons": {"bar": "missed, with only four measured junctions against the six needed, though those were 0.05 eV off on average", "least_change_taken_as_resolved": "0.2 eV"}}}, "limits": "The atoms are at rest and the interfaces abrupt. Each layer is taken as coherent and uniform, whether or not it could be grown so. This method's gaps are mostly too small, by up to about 0.3 eV in cubic III–V compounds, 0.5 in cubic II–VI ones and 0.9 in ZnO, so it can close a narrow gap that is really open. Against the centre of the top levels in cells of 256 atoms, in r²SCAN without spin–orbit coupling, an alloy's valence edge was mostly within 0.04 eV, but up to 0.12 too low in alloys of very unlike anions, whose highest, partly localised level lay up to 0.18 above it. The small cell also mixes the valleys, so the conduction edge can lie 0.3 eV above the cell's lowest level, and is then uncertain by about 0.1.", "definition": "A barrier is the step in energy that a carrier meets in passing from the first layer into the second, as the mean of the superlattice's two interfaces. For electrons it is the second layer's conduction edge less the first's, and for holes the first layer's valence edge less the second's.", "barriers_eV": {"HSE06": {"electrons": -0.461, "holes": 0.182}, "HSE06 with spin–orbit coupling": {"electrons": -0.461, "holes": 0.231}}, "alignment_as_calculated": "of type II, with electrons in the second layer and holes in the first, whose edges lie 0.38 eV apart", "first_layer": {"material": "Si0.15625Ge0.84375", "cell": "one special quasirandom structure of 32 atoms", "unstrained_a_by_Vegards_law_A": 5.616, "mean_strain_in_plane_percent": 0.61, "strain_along_growth_axis_percent": -0.6, "mean_tensile_stress_in_plane_GPa": 1.0, "mean_bond_lengths_A": {"Ge–Ge": 2.449, "Si–Ge": 2.409, "Si–Si": 2.371}, "band_gap_eV": {"HSE06": 0.906, "HSE06 with spin–orbit coupling": 0.844}, "HSE06_valleys_above_conduction_edge_eV": {"L": [0.0, 0.01, 0.0, 0.01], "Δ": [0.13, 0.13, 0.0], "X": [0.24, 0.26, 0.14], "Γ": [0.35]}, "splitting_of_top_two_valence_bands_from_its_parents_under_this_strain_eV": 0.058, "small_cells_own_highest_level_above_the_valence_edge_eV": 0.003, "structure_before_relaxing": {"cell_A": [[7.99, 0.0, 0.0], [0.0, 7.99, 0.0], [0.0, 0.0, 11.168]], "symbols": ["Si", "Ge", "Ge", "Ge", "Si", "Ge", "Ge", "Ge", "Ge", "Ge", "Ge", "Ge", "Si", "Ge", "Ge", "Ge", "Ge", "Ge", "Si", "Si", "Ge", "Ge", "Ge", "Ge", "Ge", "Ge", "Ge", "Ge", "Ge", "Ge", "Ge", "Ge"], "positions_A": [[0.0, 0.0, 0.698], [1.998, 0.0, 2.094], [1.998, 1.998, 3.49], [0.0, 1.998, 4.886], [0.0, 0.0, 6.282], [1.998, 0.0, 7.678], [1.998, 1.998, 9.074], [0.0, 1.998, 10.47], [0.0, 3.995, 0.698], [1.998, 3.995, 2.094], [1.998, 5.993, 3.49], [0.0, 5.993, 4.886], [0.0, 3.995, 6.282], [1.998, 3.995, 7.678], [1.998, 5.993, 9.074], [0.0, 5.993, 10.47], [3.995, 0.0, 0.698], [5.993, 0.0, 2.094], [5.993, 1.998, 3.49], [3.995, 1.998, 4.886], [3.995, 0.0, 6.282], [5.993, 0.0, 7.678], [5.993, 1.998, 9.074], [3.995, 1.998, 10.47], [3.995, 3.995, 0.698], [5.993, 3.995, 2.094], [5.993, 5.993, 3.49], [3.995, 5.993, 4.886], [3.995, 3.995, 6.282], [5.993, 3.995, 7.678], [5.993, 5.993, 9.074], [3.995, 5.993, 10.47]]}, "structure_after_relaxing": {"cell_A": [[7.99, 0.0, 0.0], [0.0, 7.99, 0.0], [0.0, 0.0, 11.165]], "symbols": ["Si", "Ge", "Ge", "Ge", "Si", "Ge", "Ge", "Ge", "Ge", "Ge", "Ge", "Ge", "Si", "Ge", "Ge", "Ge", "Ge", "Ge", "Si", "Si", "Ge", "Ge", "Ge", "Ge", "Ge", "Ge", "Ge", "Ge", "Ge", "Ge", "Ge", "Ge"], "positions_A": [[-0.005, 0.009, 0.712], [1.97, 0.006, 2.082], [2.013, 1.993, 3.518], [-0.028, 1.998, 4.908], [-0.004, 0.005, 6.274], [1.973, 0.009, 7.64], [1.983, 1.993, 9.065], [-0.0, 1.969, 10.492], [-0.005, 3.986, 0.712], [1.997, 3.99, 2.106], [1.984, 5.998, 3.495], [-0.001, 5.993, 4.932], [-0.004, 3.99, 6.275], [1.969, 3.986, 7.647], [1.987, 5.997, 9.059], [-0.005, 6.021, 10.498], [4.0, 0.004, 0.703], [6.02, 0.032, 2.107], [5.979, 1.993, 3.517], [4.022, 1.993, 4.856], [4.001, 0.032, 6.251], [6.018, 0.004, 7.647], [6.007, 1.993, 9.065], [3.995, 1.997, 10.453], [3.999, 3.991, 0.703], [5.992, 3.963, 2.129], [6.006, 5.997, 3.495], [3.996, 5.997, 4.877], [4.0, 3.963, 6.251], [6.022, 3.991, 7.654], [6.003, 5.997, 9.059], [3.999, 5.993, 10.459]]}}, "second_layer": {"material": "Si0.59375Ge0.40625", "cell": "one special quasirandom structure of 32 atoms", "unstrained_a_by_Vegards_law_A": 5.521, "mean_strain_in_plane_percent": 2.34, "strain_along_growth_axis_percent": -1.98, "mean_tensile_stress_in_plane_GPa": 3.9, "mean_bond_lengths_A": {"Ge–Ge": 2.456, "Si–Ge": 2.421, "Si–Si": 2.381}, "band_gap_eV": {"HSE06": 0.627, "HSE06 with spin–orbit coupling": 0.614}, "HSE06_valleys_above_conduction_edge_eV": {"Δ": [0.42, 0.42, 0.0], "X": [0.5, 0.5, 0.16], "L": [0.63, 0.62, 0.63, 0.61], "Γ": [1.63]}, "splitting_of_top_two_valence_bands_from_its_parents_under_this_strain_eV": 0.264, "small_cells_own_highest_level_above_the_valence_edge_eV": -0.006, "structure_before_relaxing": {"cell_A": [[7.99, 0.0, 0.0], [0.0, 7.99, 0.0], [0.0, 0.0, 10.805]], "symbols": ["Ge", "Si", "Si", "Si", "Ge", "Ge", "Si", "Si", "Ge", "Si", "Si", "Si", "Si", "Si", "Si", "Ge", "Ge", "Si", "Ge", "Si", "Si", "Ge", "Ge", "Ge", "Si", "Si", "Si", "Ge", "Si", "Ge", "Ge", "Si"], "positions_A": [[0.0, 0.0, 0.675], [1.998, 0.0, 2.026], [1.998, 1.998, 3.377], [0.0, 1.998, 4.727], [0.0, 0.0, 6.078], [1.998, 0.0, 7.428], [1.998, 1.998, 8.779], [0.0, 1.998, 10.13], [0.0, 3.995, 0.675], [1.998, 3.995, 2.026], [1.998, 5.993, 3.377], [0.0, 5.993, 4.727], [0.0, 3.995, 6.078], [1.998, 3.995, 7.428], [1.998, 5.993, 8.779], [0.0, 5.993, 10.13], [3.995, 0.0, 0.675], [5.993, 0.0, 2.026], [5.993, 1.998, 3.377], [3.995, 1.998, 4.727], [3.995, 0.0, 6.078], [5.993, 0.0, 7.428], [5.993, 1.998, 8.779], [3.995, 1.998, 10.13], [3.995, 3.995, 0.675], [5.993, 3.995, 2.026], [5.993, 5.993, 3.377], [3.995, 5.993, 4.727], [3.995, 3.995, 6.078], [5.993, 3.995, 7.428], [5.993, 5.993, 8.779], [3.995, 5.993, 10.13]]}, "structure_after_relaxing": {"cell_A": [[7.99, 0.0, 0.0], [0.0, 7.99, 0.0], [0.0, 0.0, 10.824]], "symbols": ["Ge", "Si", "Si", "Si", "Ge", "Ge", "Si", "Si", "Ge", "Si", "Si", "Si", "Si", "Si", "Si", "Ge", "Ge", "Si", "Ge", "Si", "Si", "Ge", "Ge", "Ge", "Si", "Si", "Si", "Ge", "Si", "Ge", "Ge", "Si"], "positions_A": [[0.015, 0.026, 0.702], [1.993, 0.003, 2.087], [2.008, 2.005, 3.388], [0.033, 2.03, 4.718], [0.014, -0.007, 6.034], [2.025, 0.001, 7.461], [1.977, 2.03, 8.791], [0.03, 2.003, 10.143], [0.012, 3.969, 0.708], [2.023, 3.994, 2.061], [1.976, 5.986, 3.367], [0.009, 5.959, 4.696], [0.038, 4.001, 6.055], [1.995, 3.994, 7.431], [2.03, 5.959, 8.784], [0.034, 5.988, 10.135], [3.979, -0.032, 0.71], [5.997, -0.021, 2.054], [5.981, 2.009, 3.394], [3.961, 2.001, 4.747], [3.982, 0.026, 6.059], [5.966, 0.005, 7.408], [6.015, 2.007, 8.811], [3.964, 2.032, 10.172], [3.983, 4.025, 0.715], [5.968, 4.018, 2.029], [6.014, 5.982, 3.371], [3.987, 5.99, 4.725], [3.958, 3.969, 6.077], [5.996, 3.99, 7.378], [5.958, 5.982, 8.802], [3.961, 5.958, 10.164]]}}, "superlattice_before_relaxing": {"cell_A": [[7.99, 0.0, 0.0], [0.0, 7.99, 0.0], [0.0, 0.0, 32.983]], "symbols": ["Si", "Ge", "Ge", "Ge", "Si", "Ge", "Ge", "Ge", "Ge", "Ge", "Ge", "Ge", "Si", "Ge", "Ge", "Ge", "Ge", "Ge", "Si", "Si", "Ge", "Ge", "Ge", "Ge", "Ge", "Ge", "Ge", "Ge", "Ge", "Ge", "Ge", "Ge", "Si", "Ge", "Ge", "Ge", "Ge", "Ge", "Ge", "Ge", "Ge", "Ge", "Si", "Si", "Ge", "Ge", "Ge", "Ge", "Ge", "Si", "Si", "Si", "Ge", "Ge", "Si", "Si", "Ge", "Si", "Si", "Si", "Si", "Si", "Si", "Ge", "Ge", "Si", "Ge", "Si", "Si", "Ge", "Ge", "Ge", "Si", "Si", "Si", "Ge", "Si", "Ge", "Ge", "Si", "Ge", "Si", "Si", "Si", "Ge", "Si", "Si", "Si", "Ge", "Si", "Ge", "Si", "Si", "Si", "Si", "Ge"], "positions_A": [[7.985, 0.009, 0.712], [1.97, 0.006, 2.082], [2.013, 1.993, 3.518], [7.963, 1.998, 4.908], [7.986, 0.005, 6.274], [1.973, 0.009, 7.64], [1.983, 1.993, 9.065], [7.99, 1.969, 10.492], [7.985, 3.986, 0.712], [1.997, 3.99, 2.106], [1.984, 5.998, 3.495], [7.989, 5.993, 4.932], [7.986, 3.99, 6.275], [1.969, 3.986, 7.647], [1.987, 5.997, 9.059], [7.986, 6.021, 10.498], [4.0, 0.004, 0.703], [6.02, 0.032, 2.107], [5.979, 1.993, 3.517], [4.022, 1.993, 4.856], [4.001, 0.032, 6.251], [6.018, 0.004, 7.647], [6.007, 1.993, 9.065], [3.995, 1.997, 10.453], [3.999, 3.991, 0.703], [5.992, 3.963, 2.129], [6.006, 5.997, 3.495], [3.996, 5.997, 4.877], [4.0, 3.963, 6.251], [6.022, 3.991, 7.654], [6.003, 5.997, 9.059], [3.999, 5.993, 10.459], [7.985, 0.009, 11.877], [1.97, 0.006, 13.247], [2.013, 1.993, 14.683], [7.963, 1.998, 16.073], [7.985, 3.986, 11.876], [1.997, 3.99, 13.271], [1.984, 5.998, 14.659], [7.989, 5.993, 16.097], [4.0, 0.004, 11.868], [6.02, 0.032, 13.271], [5.979, 1.993, 14.682], [4.022, 1.993, 16.021], [3.999, 3.991, 11.868], [5.992, 3.963, 13.294], [6.006, 5.997, 14.66], [3.996, 5.997, 16.042], [0.015, 0.026, 17.449], [1.993, 0.003, 18.834], [2.008, 2.005, 20.136], [0.033, 2.03, 21.465], [0.014, 7.983, 22.781], [2.025, 0.001, 24.208], [1.977, 2.03, 25.538], [0.03, 2.003, 26.891], [0.012, 3.969, 17.456], [2.023, 3.994, 18.808], [1.976, 5.986, 20.114], [0.009, 5.959, 21.444], [0.038, 4.001, 22.802], [1.995, 3.994, 24.178], [2.03, 5.959, 25.531], [0.034, 5.988, 26.882], [3.979, 7.959, 17.457], [5.997, 7.969, 18.801], [5.981, 2.009, 20.141], [3.961, 2.001, 21.494], [3.982, 0.026, 22.807], [5.966, 0.005, 24.156], [6.015, 2.007, 25.558], [3.964, 2.032, 26.919], [3.983, 4.025, 17.462], [5.968, 4.018, 18.776], [6.014, 5.982, 20.118], [3.987, 5.99, 21.472], [3.958, 3.969, 22.825], [5.996, 3.99, 24.125], [5.958, 5.982, 25.549], [3.961, 5.958, 26.911], [0.015, 0.026, 28.273], [1.993, 0.003, 29.657], [2.008, 2.005, 30.959], [0.033, 2.03, 32.289], [0.012, 3.969, 28.279], [2.023, 3.994, 29.632], [1.976, 5.986, 30.938], [0.009, 5.959, 32.267], [3.979, 7.959, 28.281], [5.997, 7.969, 29.625], [5.981, 2.009, 30.965], [3.961, 2.001, 32.318], [3.983, 4.025, 28.285], [5.968, 4.018, 29.599], [6.014, 5.982, 30.942], [3.987, 5.99, 32.296]]}, "superlattice_after_relaxing": {"cell_A": [[7.99, 0.0, 0.0], [0.0, 7.99, 0.0], [0.0, 0.0, 32.983]], "symbols": ["Si", "Ge", "Ge", "Ge", "Si", "Ge", "Ge", "Ge", "Ge", "Ge", "Ge", "Ge", "Si", "Ge", "Ge", "Ge", "Ge", "Ge", "Si", "Si", "Ge", "Ge", "Ge", "Ge", "Ge", "Ge", "Ge", "Ge", "Ge", "Ge", "Ge", "Ge", "Si", "Ge", "Ge", "Ge", "Ge", "Ge", "Ge", "Ge", "Ge", "Ge", "Si", "Si", "Ge", "Ge", "Ge", "Ge", "Ge", "Si", "Si", "Si", "Ge", "Ge", "Si", "Si", "Ge", "Si", "Si", "Si", "Si", "Si", "Si", "Ge", "Ge", "Si", "Ge", "Si", "Si", "Ge", "Ge", "Ge", "Si", "Si", "Si", "Ge", "Si", "Ge", "Ge", "Si", "Ge", "Si", "Si", "Si", "Ge", "Si", "Si", "Si", "Ge", "Si", "Ge", "Si", "Si", "Si", "Si", "Ge"], "positions_A": [[7.986, 0.012, 0.659], [1.96, 0.007, 2.061], [2.005, 1.994, 3.5], [7.963, 1.998, 4.899], [7.986, 0.004, 6.262], [1.973, 0.008, 7.631], [1.981, 1.993, 9.06], [7.989, 1.968, 10.496], [7.985, 3.985, 0.662], [1.988, 3.991, 2.085], [1.979, 5.999, 3.474], [7.987, 5.993, 4.915], [7.986, 3.992, 6.263], [1.968, 3.988, 7.638], [1.986, 5.998, 9.055], [7.985, 6.022, 10.504], [3.998, 0.027, 0.696], [6.029, 0.041, 2.082], [5.986, 1.994, 3.502], [4.021, 1.994, 4.836], [4.001, 0.031, 6.236], [6.018, 0.004, 7.637], [6.008, 1.993, 9.06], [3.995, 1.997, 10.446], [3.998, 3.97, 0.692], [6.0, 3.958, 2.105], [6.009, 5.998, 3.466], [3.997, 5.998, 4.853], [4.001, 3.965, 6.236], [6.023, 3.992, 7.645], [6.003, 5.998, 9.055], [3.999, 5.994, 10.453], [7.985, 0.009, 11.894], [1.982, 0.007, 13.257], [2.029, 1.995, 14.698], [7.959, 1.996, 16.047], [7.983, 3.986, 11.887], [2.004, 3.988, 13.276], [1.999, 5.996, 14.667], [7.993, 5.993, 16.074], [3.999, 0.004, 11.862], [6.007, 0.031, 13.282], [5.962, 1.995, 14.692], [4.025, 2.013, 16.072], [3.999, 3.991, 11.862], [5.982, 3.964, 13.302], [5.99, 5.995, 14.675], [3.992, 5.975, 16.086], [-0.005, 0.008, 17.48], [1.999, 0.014, 18.826], [2.005, 2.006, 20.141], [0.037, 2.032, 21.478], [0.018, 7.977, 22.782], [2.026, -0.001, 24.215], [1.978, 2.032, 25.544], [0.035, 2.005, 26.897], [-0.003, 3.986, 17.472], [2.033, 3.979, 18.79], [1.99, 5.982, 20.095], [0.015, 5.955, 21.43], [0.042, 4.005, 22.805], [1.995, 3.995, 24.184], [2.032, 5.956, 25.537], [0.037, 5.986, 26.887], [4.002, 8.019, 17.465], [5.992, 7.974, 18.836], [5.985, 2.013, 20.165], [3.957, 2.002, 21.502], [3.979, 0.026, 22.812], [5.966, 0.003, 24.16], [6.017, 2.008, 25.565], [3.963, 2.037, 26.932], [3.999, 3.966, 17.435], [5.959, 4.011, 18.789], [6.001, 5.977, 20.129], [3.98, 5.987, 21.482], [3.956, 3.968, 22.833], [5.998, 3.991, 24.129], [5.957, 5.98, 25.558], [3.958, 5.953, 26.922], [0.021, 0.026, 28.273], [1.994, -0.0, 29.667], [2.003, 1.996, 30.977], [0.02, 1.974, 32.3], [0.015, 3.97, 28.287], [2.012, 3.998, 29.662], [1.964, 5.996, 30.972], [-0.01, 6.018, 32.31], [3.974, 7.956, 28.283], [5.997, 7.968, 29.609], [5.984, 1.994, 30.956], [3.972, 1.995, 32.305], [3.981, 4.028, 28.313], [5.979, 4.02, 29.615], [6.027, 5.998, 30.939], [4.006, 5.997, 32.281]]}, "run_times": ["r²SCAN+rVV10 relaxation of a strained layer in VASP, 2 runs (32 atoms): 932 to 1,433 s each on 16 vCPUs (AMD EPYC, Intel Xeon).", "r²SCAN and HSE06 levels of a strained layer in VASP, 2 runs (32 atoms): 1,093 to 3,669 s each on 16 vCPUs (AMD EPYC, Intel Xeon).", "r²SCAN levels of a strained layer, without and with spin–orbit coupling, in VASP, 2 runs (32 atoms): 537 to 1,397 s each on 16 vCPUs (AMD EPYC).", "r²SCAN relaxation of the superlattice in VASP (96 atoms): 772 s on 60 vCPUs (AMD EPYC)."]}